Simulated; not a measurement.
{"formula": "KInS2", "space_group": "C2/c", "property": "the band gap in LAK, TASK, mTASK or HLE17, semilocal stand-ins for a hybrid", "method": {"name": "a meta-GGA made for gaps, starting from the crystal as relaxed in r²SCAN+rVV10", "program": "VASP 6.6.1", "settings": {"functional": "TASK"}, "run_in": "TASK", "in_general": "Each meta-GGA is self-consistent on the ground state's structure and magnetic order, without spin–orbit coupling. Against measured gaps, our mean signed errors for s–p semiconductors and for insulators over 4.5 eV were: TASK +0.1 and −0.5 eV, mTASK +0.4 and +0.5, LAK −0.2 and −2.4, HLE17 −0.3 and −1.7, and r²SCAN −0.6 and −2.5. All were low for oxides with empty d shells, and TASK averaged −0.7 in oxides and fluorides. VASP gives the levels, and our own scripts find the band edges. Any check in GPAW calls Libxc through a wrapper of our own for LAK and HLE17, and makes some of its PAW files afresh."}, "structure": {"cell": {"a": 10.991, "b": 10.99, "c": 14.999, "beta": 101.72}, "sites": [["K", "8f", 0.0412, 0.1966, 0.3819], ["K", "8f", 0.2089, 0.4506, 0.1195], ["In", "8f", 0.0992, 0.1827, 0.6549], ["In", "8f", 0.1497, 0.4309, 0.8479], ["S", "4e", 0, 0.4336, 0.25], ["S", "4e", 0, 0.9536, 0.25], ["S", "8f", 0.0443, 0.3146, 0.9494], ["S", "8f", 0.2008, 0.0627, 0.5522], ["S", "8f", 0.2387, 0.1959, 0.2447]], "relaxed_in": "r²SCAN+rVV10", "starting_structure": "a measured one from the Crystallography Open Database"}, "values": {"band_gap_in_TASK_in_eV": 3.81, "excess_of_the_least_direct_gap_over_the_band_gap_in_TASK_in_eV": 0}, "notes_on_the_results": {"notes": ["Band gap in TASK, by VASP, on the structure that r²SCAN+rVV10 gave: 3.81 eV, direct, at Γ.", "Band gap in r²SCAN+rVV10 itself, by our DFT code in the ground state: 2.66 eV, direct, at Γ."]}, "run_times": {"this_calculation": ["VASP, TASK ground state and band-edge search (32 atoms, 16 k-points): 92 min on 16 vCPUs (AMD EPYC)."]}}